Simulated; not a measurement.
{"formula": "Rh2SnS3", "space_group": "P-3m1", "property": "optical response and colour of a metal", "method": {"name": "r²SCAN", "program": "dft", "known_error": "In our tests on 21 metals, its reflectance near 633 nm missed the measured one by 4 percentage points in the median, but by 19 to 28 in copper, TiN and AuAl₂, and in an earlier test by 38 in VN."}, "notes": ["The spectrum is that of independent particles, without local fields or spin–orbit coupling. The free electrons' damping isn't calculated, but taken as 0.1 eV. The transitions between bands are smeared by 0.1 eV, and their lifetimes, which would smooth peaks and dips, are left out.", "A reflectance is a flat surface's at normal incidence, and the colour is that of its mirror reflection in daylight. They and ε are means over polarisations. The film is free-standing and has that mean ε, and the sunlight is AM1.5G. The sphere is far smaller than the wavelength, and a value for a range is a mean over photon energy.", "The lowest plasmon is taken as the first energy at which ε₁ rises through zero with an ε₂ under 2, or under 5 if that zero is sharp. The strongest peak of energy loss can lie far higher. Over 8 eV ε₁ often grazes zero, so the plasmon can be many eV wide, and another zero could have counted. Its energy hasn't been tested against measurement."], "structure": {"cell": {"a": 7.034, "c": 5.016}, "sites": [["Rh", "1a", 0, 0, 0], ["Rh", "3e", 0.5, 0, 0], ["Sn", "2d", "1/3", "2/3", 0.3613], ["S", "6i", 0.1727, 0.8273, 0.7574]], "relaxed_in": "r²SCAN", "starting_structure": "a calculated one from the Alexandria database"}, "values": {"unscreened_plasma_energy_of_free_electrons_eV": 1.61, "least_unscreened_plasma_energy_over_polarisations_eV": 1.54, "polarisation_of_plasmon_and_onset": "none, as they are those of the mean ε", "lowest_plasmon_eV": 20.56, "interband_onset_eV": null, "reflectance_percent": {"450 nm": 47, "550 nm": 47, "633 nm": 47, "650 nm": 46}, "permittivity_at_633_nm": {"ε1": 6.9, "ε2": 17}, "interband_ε2": {"0.5 eV": 41, "0.75 eV": 35, "1 eV": 34, "1.25 eV": 26, "1.5 eV": 18, "2 eV": 17, "3 eV": 14, "5 eV": 7.7}, "colour_CIELAB": {"L*": 74, "a*": 0, "b*": -1, "C*": 1}, "sunlight_absorbed_by_an_opaque_piece_percent": 50, "daylight_through_a_10_nm_film_percent": 26, "width_of_hyperbolic_range_eV": 0.0, "absorption_of_a_small_sphere_in_water_um2_per_um3": {"400 to 700 nm": 13, "700 to 1350 nm": 5.5}, "mean_interband_ε2_from_800_to_2500_nm": 30}, "ground_state": {"method": "r²SCAN", "program": "dft", "energy_above_hull_meV_per_atom": 101, "magnetic_order": "none"}, "notes_on_the_results": {"notes": ["The free electrons' plasma energy is 1.61 eV (1.6 across c and 1.5 along c). The mean ε₁ first rises through zero at 0.12 eV, but with an ε₂ of 155 that is too damped to count as a plasmon. The lowest zero that is sharp, or has little loss, is the plasmon at 20.56 eV.", "The mean ε₂ of the transitions between bands is already over 1 at 0.3 eV, the lowest energy that is looked at, so no onset is given. A clear window, in which it stays under 1 just above the plasmon, is looked for only where the plasmon lies under 5 eV.", "The absorption of a small sphere of it in water has no strong, clear peak between 0.5 and 5 eV, but rises to 63 μm² per μm³ by 5 eV. The sphere's plasmon needs ε₁ near −3.5 and a small ε₂.", "From 3.16 eV to 5.74 eV, ε₁ is negative for one polarisation and positive for another, and that is the widest of several such stretches. But to count as hyperbolic it has to be larger in size than ε₂ in both, and no such range is 0.05 eV wide. Within that stretch it comes nearest at 4.64 eV, where ε is −2.4 + 9.3i across c and 2.5 + 9.9i along c."]}, "run_times": {"this_property": ["r²SCAN single point with independent-particle optics (12 atoms, 252 k-points, 63-point k-mesh for the optics, 151 bands, k·p interpolation between the k-points): 1.7 min on 4 vCPUs (Intel Xeon)."]}}